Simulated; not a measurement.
{"series": "Core levels after adsorption of Mo(NtBu)2(NMe2)2 on the metals, nitrides and oxides that meet in selective deposition", "what_changes": "the surface", "about": "These values are gathered from the members' own records, and the series may have further members that aren't given here. A pair of members is compared in the methods that have both. The methods disagree on it if two put it in opposite orders, each by more than any stated margin, and it's otherwise too close to tell if one is within that margin. Signs are counted likewise. A percentage is null where the mean size is within the margin. Agreement between methods doesn't show that they're right.", "quantities": [{"quantity": "Mo 3d5/2 binding energy from the Fermi level, in eV", "methods_and_checks": ["Plane-wave PAW DFT in VASP 6.6.1, as the difference of total energies with and without a core hole, corrected on a surface for the hole's periodic images. Each functional takes the same structure, which r²SCAN+rVV10 in our DFT code relaxed, mostly from a learned potential's proposal. Each element's binding energies are tied to one measured line, so the functionals' agreement on their size shows little, and it's their changes between members that test them. The runs have a frozen core, and on our test molecules r²SCAN's 2p shifts of Al, Si, P and S were on average 6 to 7% larger than all-electron PySCF's, by up to 0.6 eV, and some metals' were off by as large a share or more. A small shift whose initial- and final-state parts nearly cancel can be off by a larger one. A member with unlike atoms of an element gives the sort that its note names. Unless the quantity names an element, that atom can be of another element from one member to the next, as the one that binds comes first. Outside metals each face has its own zero, its vacuum level, so a change of binding energy between faces includes that of their potentials, and spectra wouldn't show it as it stands. Members can differ in their site and coverage, and their own records have the known errors."], "members": [{"member": "bare Cu(111)", "note": "3d5/2 of Mo in Mo(NtBu)2(NMe2)2, bonded to 4 N; its sort is unchecked against measurements", "r²SCAN": 229.83, "RPBE": 229.67, "PBEsol": 229.61}, {"member": "bare Ru(0001)", "note": "3d5/2 of Mo in Mo(NtBu)2(NMe2)2, bonded to 4 N, and to Ru of the surface; its own record has a doubt; its sort is unchecked against measurements", "r²SCAN": 228.8, "RPBE": 228.69, "PBEsol": 228.67}, {"member": "Ru(0001), with a quarter layer of O in hcp hollows (2×2)", "note": "3d5/2 of Mo in Mo(NtBu)2(NMe2)2, bonded to 4 N, and to O and Ru of the surface; its sort is unchecked against measurements", "r²SCAN": 229.37, "RPBE": 229.23, "PBEsol": 229.2}, {"member": "bare Mo(110)", "note": "3d5/2 of Mo in Mo(NtBu)2(NMe2)2, bonded to 4 N, and to 2 Mo of the surface; its sort is unchecked against measurements", "r²SCAN": 228.27, "RPBE": 228.17, "PBEsol": 228.17}], "agreement": {"margin": 0.1, "all methods": {"on_each_member's_sign": {"agree": 4, "disagree": 0}, "on_each_pair's_order": {"agree": 6, "disagree": 0}}, "RPBE against r²SCAN": {"on_each_member's_sign": {"agree": 4, "disagree": 0}, "on_each_pair's_order": {"agree": 6, "disagree": 0}, "mean_difference": -0.128, "mean_absolute_difference_as_percent_of_the_mean_size": 0.1, "mean_absolute_difference_in_changes_between_members_as_percent_of_their_mean_size": 4.0}, "PBEsol against r²SCAN": {"on_each_member's_sign": {"agree": 4, "disagree": 0}, "on_each_pair's_order": {"agree": 6, "disagree": 0}, "mean_difference": -0.155, "mean_absolute_difference_as_percent_of_the_mean_size": 0.1, "mean_absolute_difference_in_changes_between_members_as_percent_of_their_mean_size": 7.6}}}, {"quantity": "shift from free Mo(NtBu)2(NMe2)2's Mo bonded to 4 N, in eV", "methods_and_checks": ["Plane-wave PAW DFT in VASP 6.6.1, as the difference of total energies with and without a core hole, corrected on a surface for the hole's periodic images. Each functional takes the same structure, which r²SCAN+rVV10 in our DFT code relaxed, mostly from a learned potential's proposal. Each element's binding energies are tied to one measured line, so the functionals' agreement on their size shows little, and it's their changes between members that test them. The runs have a frozen core, and on our test molecules r²SCAN's 2p shifts of Al, Si, P and S were on average 6 to 7% larger than all-electron PySCF's, by up to 0.6 eV, and some metals' were off by as large a share or more. A small shift whose initial- and final-state parts nearly cancel can be off by a larger one. A member with unlike atoms of an element gives the sort that its note names. Unless the quantity names an element, that atom can be of another element from one member to the next, as the one that binds comes first. Outside metals each face has its own zero, its vacuum level, so a change of binding energy between faces includes that of their potentials, and spectra wouldn't show it as it stands. Members can differ in their site and coverage, and their own records have the known errors."], "members": [{"member": "bare Cu(111)", "note": "3d5/2 of Mo in Mo(NtBu)2(NMe2)2, bonded to 4 N; counted from free Mo(NtBu)2(NMe2)2's Mo bonded to 4 N; its sort is unchecked against measurements", "r²SCAN": -0.5, "RPBE": -0.59, "PBEsol": -0.31}, {"member": "bare Ru(0001)", "note": "3d5/2 of Mo in Mo(NtBu)2(NMe2)2, bonded to 4 N, and to Ru of the surface; counted from free Mo(NtBu)2(NMe2)2's Mo bonded to 4 N; its own record has a doubt; its sort is unchecked against measurements", "r²SCAN": -1.32, "RPBE": -1.31, "PBEsol": -0.99}, {"member": "Ru(0001), with a quarter layer of O in hcp hollows (2×2)", "note": "3d5/2 of Mo in Mo(NtBu)2(NMe2)2, bonded to 4 N, and to O and Ru of the surface; counted from free Mo(NtBu)2(NMe2)2's Mo bonded to 4 N; its sort is unchecked against measurements", "r²SCAN": -0.59, "RPBE": -0.62, "PBEsol": -0.33}, {"member": "bare Mo(110)", "note": "3d5/2 of Mo in Mo(NtBu)2(NMe2)2, bonded to 4 N, and to 2 Mo of the surface; counted from free Mo(NtBu)2(NMe2)2's Mo bonded to 4 N; its sort is unchecked against measurements", "r²SCAN": -2.27, "RPBE": -2.25, "PBEsol": -1.93}, {"member": "β-Si₃N₄(0001) with 6.0 NH₂ and 6.0 NH per nm²", "note": "3d5/2 of Mo in Mo(NtBu)2(NMe2)2 (which has no bond to the surface), bonded to 4 N; counted from free Mo(NtBu)2(NMe2)2's Mo bonded to 4 N; its sort is unchecked against measurements", "r²SCAN": -0.5, "HSE06": -0.5, "PBEsol": -0.52}, {"member": "hydroxylated α-Al₂O₃(0001), with 15.3 bridging OH per nm²", "note": "3d5/2 of Mo in Mo(NtBu)2(NMe2)2 (which has no bond to the surface), bonded to 4 N; counted from free Mo(NtBu)2(NMe2)2's Mo bonded to 4 N; its sort is unchecked against measurements", "r²SCAN": -0.59, "HSE06": -0.6, "PBEsol": -0.63}, {"member": "hydroxylated monoclinic HfO₂(-111), with 2.3 terminal OH and 2.3 bridging OH per nm²", "note": "3d5/2 of Mo in Mo(NtBu)2(NMe2)2, bonded to 4 N, and to 2 O of the surface; counted from free Mo(NtBu)2(NMe2)2's Mo bonded to 4 N; its sort is unchecked against measurements", "r²SCAN": 0.2, "HSE06": 0.17, "PBEsol": 0.19}, {"member": "α-cristobalite SiO₂(101) with 4.9 single silanols per nm²", "note": "3d5/2 of Mo in Mo(NtBu)2(NMe2)2 (which has no bond to the surface), bonded to 4 N; counted from free Mo(NtBu)2(NMe2)2's Mo bonded to 4 N; its sort is unchecked against measurements", "r²SCAN": 0.86, "HSE06": 0.87, "PBEsol": 0.85}, {"member": "α-cristobalite SiO₂(101) with 2.4 OSiMe₃ and 2.4 OH per nm²", "note": "3d5/2 of Mo in Mo(NtBu)2(NMe2)2 (which has no bond to the surface), bonded to 4 N; counted from free Mo(NtBu)2(NMe2)2's Mo bonded to 4 N; its sort is unchecked against measurements", "r²SCAN": -0.63, "HSE06": -0.63, "PBEsol": -0.66}], "agreement": {"margin": 0.1, "all methods": {"on_each_member's_sign": {"agree": 9, "disagree": 0}, "on_each_pair's_order": {"agree": 28, "disagree": 0, "too_close_to_tell": 8}}, "PBEsol against r²SCAN": {"on_each_member's_sign": {"agree": 9, "disagree": 0}, "on_each_pair's_order": {"agree": 28, "disagree": 0, "too_close_to_tell": 8}, "mean_difference": 0.112, "mean_absolute_difference_as_percent_of_the_mean_size": 16.5, "mean_absolute_difference_in_changes_between_members_as_percent_of_their_mean_size": 19.3}, "HSE06 against r²SCAN": {"on_each_member's_sign": {"agree": 5, "disagree": 0}, "on_each_pair's_order": {"agree": 8, "disagree": 0, "too_close_to_tell": 2}, "mean_difference": -0.006, "mean_absolute_difference_as_percent_of_the_mean_size": 1.8, "mean_absolute_difference_in_changes_between_members_as_percent_of_their_mean_size": 2.4}, "RPBE against r²SCAN": {"on_each_member's_sign": {"agree": 4, "disagree": 0}, "on_each_pair's_order": {"agree": 5, "disagree": 0, "too_close_to_tell": 1}, "mean_difference": -0.0225, "mean_absolute_difference_as_percent_of_the_mean_size": 3.2, "mean_absolute_difference_in_changes_between_members_as_percent_of_their_mean_size": 6.1}}}, {"quantity": "N 1s binding energy from the Fermi level, in eV", "methods_and_checks": ["Plane-wave PAW DFT in VASP 6.6.1, as the difference of total energies with and without a core hole, corrected on a surface for the hole's periodic images. Each functional takes the same structure, which r²SCAN+rVV10 in our DFT code relaxed, mostly from a learned potential's proposal. Each element's binding energies are tied to one measured line, so the functionals' agreement on their size shows little, and it's their changes between members that test them. The runs have a frozen core, and on our test molecules r²SCAN's 2p shifts of Al, Si, P and S were on average 6 to 7% larger than all-electron PySCF's, by up to 0.6 eV, and some metals' were off by as large a share or more. A small shift whose initial- and final-state parts nearly cancel can be off by a larger one. A member with unlike atoms of an element gives the sort that its note names. Unless the quantity names an element, that atom can be of another element from one member to the next, as the one that binds comes first. Outside metals each face has its own zero, its vacuum level, so a change of binding energy between faces includes that of their potentials, and spectra wouldn't show it as it stands. Members can differ in their site and coverage, and their own records have the known errors."], "members": [{"member": "bare Cu(111)", "note": "1s of N in Mo(NtBu)2(NMe2)2, bonded to 2 C and Mo, and to Cu of the surface; its sort is unchecked against measurements", "r²SCAN": 398.58, "RPBE": 398.63, "PBEsol": 398.75}, {"member": "bare Ru(0001)", "note": "1s of N in Mo(NtBu)2(NMe2)2, bonded to C and Mo, and to 2 Ru of the surface; its own record has a doubt; its sort is unchecked against measurements", "r²SCAN": 397.05, "RPBE": 397.16, "PBEsol": 397.38}, {"member": "Ru(0001), with a quarter layer of O in hcp hollows (2×2)", "note": "1s of N in Mo(NtBu)2(NMe2)2, bonded to C and Mo, and to 2 Ru of the surface; its sort is unchecked against measurements", "r²SCAN": 397.43, "RPBE": 397.51, "PBEsol": 397.74}, {"member": "bare Mo(110)", "note": "1s of N in Mo(NtBu)2(NMe2)2, bonded to 2 C and Mo, and to Mo of the surface; its sort is unchecked against measurements", "r²SCAN": 398.54, "RPBE": 398.58, "PBEsol": 398.73}]}, {"quantity": "shift from free Mo(NtBu)2(NMe2)2's N bonded to 2 C and Mo, in eV", "methods_and_checks": ["Plane-wave PAW DFT in VASP 6.6.1, as the difference of total energies with and without a core hole, corrected on a surface for the hole's periodic images. Each functional takes the same structure, which r²SCAN+rVV10 in our DFT code relaxed, mostly from a learned potential's proposal. Each element's binding energies are tied to one measured line, so the functionals' agreement on their size shows little, and it's their changes between members that test them. The runs have a frozen core, and on our test molecules r²SCAN's 2p shifts of Al, Si, P and S were on average 6 to 7% larger than all-electron PySCF's, by up to 0.6 eV, and some metals' were off by as large a share or more. A small shift whose initial- and final-state parts nearly cancel can be off by a larger one. A member with unlike atoms of an element gives the sort that its note names. Unless the quantity names an element, that atom can be of another element from one member to the next, as the one that binds comes first. Outside metals each face has its own zero, its vacuum level, so a change of binding energy between faces includes that of their potentials, and spectra wouldn't show it as it stands. Members can differ in their site and coverage, and their own records have the known errors."], "members": [{"member": "bare Cu(111)", "note": "1s of N in Mo(NtBu)2(NMe2)2, bonded to 2 C and Mo, and to Cu of the surface; counted from free Mo(NtBu)2(NMe2)2's N bonded to 2 C and Mo; its sort is unchecked against measurements", "r²SCAN": 0.36, "RPBE": 0.24, "PBEsol": 0.43}, {"member": "bare Ru(0001)", "note": "1s of N in Mo(NtBu)2(NMe2)2, bonded to 2 C and Mo, and to Ru of the surface; counted from free Mo(NtBu)2(NMe2)2's N bonded to 2 C and Mo; its own record has a doubt; its sort is unchecked against measurements", "r²SCAN": -0.14, "RPBE": -0.2, "PBEsol": 0.04}, {"member": "Ru(0001), with a quarter layer of O in hcp hollows (2×2)", "note": "1s of N in Mo(NtBu)2(NMe2)2, bonded to 2 C and Mo, and to Ru of the surface; counted from free Mo(NtBu)2(NMe2)2's N bonded to 2 C and Mo; its sort is unchecked against measurements", "r²SCAN": 0.1, "RPBE": 0.06, "PBEsol": 0.28}, {"member": "bare Mo(110)", "note": "1s of N in Mo(NtBu)2(NMe2)2, bonded to 2 C and Mo, and to Mo of the surface; counted from free Mo(NtBu)2(NMe2)2's N bonded to 2 C and Mo; its sort is unchecked against measurements", "r²SCAN": 0.11, "RPBE": 0.02, "PBEsol": 0.23}, {"member": "β-Si₃N₄(0001) with 6.0 NH₂ and 6.0 NH per nm²", "note": "1s of N in Mo(NtBu)2(NMe2)2 (which has no bond to the surface), bonded to 2 C and Mo; counted from free Mo(NtBu)2(NMe2)2's N bonded to 2 C and Mo; its sort is unchecked against measurements", "r²SCAN": -0.55, "HSE06": -0.57, "PBEsol": -0.57}, {"member": "hydroxylated α-Al₂O₃(0001), with 15.3 bridging OH per nm²", "note": "1s of N in Mo(NtBu)2(NMe2)2 (which has no bond to the surface), bonded to 2 C and Mo; counted from free Mo(NtBu)2(NMe2)2's N bonded to 2 C and Mo; its sort is unchecked against measurements", "r²SCAN": -0.66, "HSE06": -0.68, "PBEsol": -0.7}, {"member": "hydroxylated monoclinic HfO₂(-111), with 2.3 terminal OH and 2.3 bridging OH per nm²", "note": "1s of N in Mo(NtBu)2(NMe2)2, bonded to 2 C and Mo, and to Hf of the surface; counted from free Mo(NtBu)2(NMe2)2's N bonded to 2 C and Mo; its sort is unchecked against measurements", "r²SCAN": -0.27, "HSE06": -0.25, "PBEsol": -0.27}, {"member": "α-cristobalite SiO₂(101) with 4.9 single silanols per nm²", "note": "1s of N in Mo(NtBu)2(NMe2)2 (which has no bond to the surface), bonded to 2 C and Mo; counted from free Mo(NtBu)2(NMe2)2's N bonded to 2 C and Mo; its sort is unchecked against measurements", "r²SCAN": 0.86, "HSE06": 0.85, "PBEsol": 0.84}, {"member": "α-cristobalite SiO₂(101) with 2.4 OSiMe₃ and 2.4 OH per nm²", "note": "1s of N in Mo(NtBu)2(NMe2)2 (which has no bond to the surface), bonded to 2 C and Mo; counted from free Mo(NtBu)2(NMe2)2's N bonded to 2 C and Mo; its sort is unchecked against measurements", "r²SCAN": -0.8, "HSE06": -0.84, "PBEsol": -0.84}], "agreement": {"margin": 0.1, "all methods": {"on_each_member's_sign": {"agree": 6, "disagree": 0, "too_close_to_tell": 3}, "on_each_pair's_order": {"agree": 35, "disagree": 0, "too_close_to_tell": 1}}, "PBEsol against r²SCAN": {"on_each_member's_sign": {"agree": 7, "disagree": 0, "too_close_to_tell": 2}, "on_each_pair's_order": {"agree": 35, "disagree": 0, "too_close_to_tell": 1}, "mean_difference": 0.0478, "mean_absolute_difference_as_percent_of_the_mean_size": 17.4, "mean_absolute_difference_in_changes_between_members_as_percent_of_their_mean_size": 16.8}, "HSE06 against r²SCAN": {"on_each_member's_sign": {"agree": 5, "disagree": 0}, "on_each_pair's_order": {"agree": 10, "disagree": 0}, "mean_difference": -0.014, "mean_absolute_difference_as_percent_of_the_mean_size": 3.5, "mean_absolute_difference_in_changes_between_members_as_percent_of_their_mean_size": 3.5}, "RPBE against r²SCAN": {"on_each_member's_sign": {"agree": 2, "disagree": 0, "too_close_to_tell": 2}, "on_each_pair's_order": {"agree": 5, "disagree": 0, "too_close_to_tell": 1}, "mean_difference": -0.0775, "mean_absolute_difference_as_percent_of_the_mean_size": 43.7, "mean_absolute_difference_in_changes_between_members_as_percent_of_their_mean_size": 17.9}}}, {"quantity": "C 1s binding energy from the Fermi level, in eV", "methods_and_checks": ["Plane-wave PAW DFT in VASP 6.6.1, as the difference of total energies with and without a core hole, corrected on a surface for the hole's periodic images. Each functional takes the same structure, which r²SCAN+rVV10 in our DFT code relaxed, mostly from a learned potential's proposal. Each element's binding energies are tied to one measured line, so the functionals' agreement on their size shows little, and it's their changes between members that test them. The runs have a frozen core, and on our test molecules r²SCAN's 2p shifts of Al, Si, P and S were on average 6 to 7% larger than all-electron PySCF's, by up to 0.6 eV, and some metals' were off by as large a share or more. A small shift whose initial- and final-state parts nearly cancel can be off by a larger one. A member with unlike atoms of an element gives the sort that its note names. Unless the quantity names an element, that atom can be of another element from one member to the next, as the one that binds comes first. Outside metals each face has its own zero, its vacuum level, so a change of binding energy between faces includes that of their potentials, and spectra wouldn't show it as it stands. Members can differ in their site and coverage, and their own records have the known errors."], "members": [{"member": "bare Cu(111)", "note": "1s of C in Mo(NtBu)2(NMe2)2, bonded to 3 H and N; its sort is unchecked against measurements", "r²SCAN": 285.51, "RPBE": 285.5, "PBEsol": 285.41}, {"member": "bare Ru(0001)", "note": "1s of C in Mo(NtBu)2(NMe2)2, bonded to 3 H and C, and to Ru of the surface; its own record has a doubt; its sort is unchecked against measurements", "r²SCAN": 284.32, "RPBE": 284.32, "PBEsol": 284.3}, {"member": "Ru(0001), with a quarter layer of O in hcp hollows (2×2)", "note": "1s of C in Mo(NtBu)2(NMe2)2, bonded to 3 H and C, and to Ru of the surface; its sort is unchecked against measurements", "r²SCAN": 284.26, "RPBE": 284.28, "PBEsol": 284.26}, {"member": "bare Mo(110)", "note": "1s of C in Mo(NtBu)2(NMe2)2, bonded to 3 H and N; its sort is unchecked against measurements", "r²SCAN": 285.46, "RPBE": 285.4, "PBEsol": 285.37}]}, {"quantity": "shift from free Mo(NtBu)2(NMe2)2's C bonded to 3 H and N, in eV", "methods_and_checks": ["Plane-wave PAW DFT in VASP 6.6.1, as the difference of total energies with and without a core hole, corrected on a surface for the hole's periodic images. Each functional takes the same structure, which r²SCAN+rVV10 in our DFT code relaxed, mostly from a learned potential's proposal. Each element's binding energies are tied to one measured line, so the functionals' agreement on their size shows little, and it's their changes between members that test them. The runs have a frozen core, and on our test molecules r²SCAN's 2p shifts of Al, Si, P and S were on average 6 to 7% larger than all-electron PySCF's, by up to 0.6 eV, and some metals' were off by as large a share or more. A small shift whose initial- and final-state parts nearly cancel can be off by a larger one. A member with unlike atoms of an element gives the sort that its note names. Unless the quantity names an element, that atom can be of another element from one member to the next, as the one that binds comes first. Outside metals each face has its own zero, its vacuum level, so a change of binding energy between faces includes that of their potentials, and spectra wouldn't show it as it stands. Members can differ in their site and coverage, and their own records have the known errors."], "members": [{"member": "bare Cu(111)", "note": "1s of C in Mo(NtBu)2(NMe2)2, bonded to 3 H and N; counted from free Mo(NtBu)2(NMe2)2's C bonded to 3 H and N; its sort is unchecked against measurements", "r²SCAN": -0.4, "RPBE": -0.57, "PBEsol": -0.4}, {"member": "bare Ru(0001)", "note": "1s of C in Mo(NtBu)2(NMe2)2, bonded to 3 H and N; counted from free Mo(NtBu)2(NMe2)2's C bonded to 3 H and N; its own record has a doubt; its sort is unchecked against measurements", "r²SCAN": -0.54, "RPBE": -0.66, "PBEsol": -0.46}, {"member": "Ru(0001), with a quarter layer of O in hcp hollows (2×2)", "note": "1s of C in Mo(NtBu)2(NMe2)2, bonded to 3 H and N; counted from free Mo(NtBu)2(NMe2)2's C bonded to 3 H and N; its sort is unchecked against measurements", "r²SCAN": -0.82, "RPBE": -0.9, "PBEsol": -0.72}, {"member": "bare Mo(110)", "note": "1s of C in Mo(NtBu)2(NMe2)2, bonded to 3 H and N; counted from free Mo(NtBu)2(NMe2)2's C bonded to 3 H and N; its sort is unchecked against measurements", "r²SCAN": -0.67, "RPBE": -0.83, "PBEsol": -0.63}, {"member": "β-Si₃N₄(0001) with 6.0 NH₂ and 6.0 NH per nm²", "note": "1s of C in Mo(NtBu)2(NMe2)2 (which has no bond to the surface), bonded to 3 H and N; counted from free Mo(NtBu)2(NMe2)2's C bonded to 3 H and N; its sort is unchecked against measurements", "r²SCAN": -0.89, "HSE06": -0.88, "PBEsol": -0.93}, {"member": "hydroxylated α-Al₂O₃(0001), with 15.3 bridging OH per nm²", "note": "1s of C in Mo(NtBu)2(NMe2)2 (which has no bond to the surface), bonded to 3 H and N; counted from free Mo(NtBu)2(NMe2)2's C bonded to 3 H and N; its sort is unchecked against measurements", "r²SCAN": -0.87, "HSE06": -0.87, "PBEsol": -0.92}, {"member": "hydroxylated monoclinic HfO₂(-111), with 2.3 terminal OH and 2.3 bridging OH per nm²", "note": "1s of C in Mo(NtBu)2(NMe2)2, bonded to 3 H and N; counted from free Mo(NtBu)2(NMe2)2's C bonded to 3 H and N; its sort is unchecked against measurements", "r²SCAN": -0.88, "HSE06": -0.87, "PBEsol": -0.9}, {"member": "α-cristobalite SiO₂(101) with 4.9 single silanols per nm²", "note": "1s of C in Mo(NtBu)2(NMe2)2 (which has no bond to the surface), bonded to 3 H and N; counted from free Mo(NtBu)2(NMe2)2's C bonded to 3 H and N; its sort is unchecked against measurements", "r²SCAN": 0.48, "HSE06": 0.49, "PBEsol": 0.44}, {"member": "α-cristobalite SiO₂(101) with 2.4 OSiMe₃ and 2.4 OH per nm²", "note": "1s of C in Mo(NtBu)2(NMe2)2 (which has no bond to the surface), bonded to 3 H and N; counted from free Mo(NtBu)2(NMe2)2's C bonded to 3 H and N; its sort is unchecked against measurements", "r²SCAN": -0.85, "HSE06": -0.85, "PBEsol": -0.88}], "agreement": {"margin": 0.1, "all methods": {"on_each_member's_sign": {"agree": 9, "disagree": 0}, "on_each_pair's_order": {"agree": 24, "disagree": 0, "too_close_to_tell": 12}}, "PBEsol against r²SCAN": {"on_each_member's_sign": {"agree": 9, "disagree": 0}, "on_each_pair's_order": {"agree": 24, "disagree": 0, "too_close_to_tell": 12}, "mean_difference": 0.00444, "mean_absolute_difference_as_percent_of_the_mean_size": 6.3, "mean_absolute_difference_in_changes_between_members_as_percent_of_their_mean_size": 14.8}, "HSE06 against r²SCAN": {"on_each_member's_sign": {"agree": 5, "disagree": 0}, "on_each_pair's_order": {"agree": 4, "disagree": 0, "too_close_to_tell": 6}, "mean_difference": 0.006, "mean_absolute_difference_as_percent_of_the_mean_size": 0.8, "mean_absolute_difference_in_changes_between_members_as_percent_of_their_mean_size": 1.1}, "RPBE against r²SCAN": {"on_each_member's_sign": {"agree": 4, "disagree": 0}, "on_each_pair's_order": {"agree": 4, "disagree": 0, "too_close_to_tell": 2}, "mean_difference": -0.132, "mean_absolute_difference_as_percent_of_the_mean_size": 21.8, "mean_absolute_difference_in_changes_between_members_as_percent_of_their_mean_size": 22.3}}}, {"quantity": "shift from free Mo(NtBu)2(NMe2)2's N bonded to C and Mo, in eV", "methods_and_checks": ["Plane-wave PAW DFT in VASP 6.6.1, as the difference of total energies with and without a core hole, corrected on a surface for the hole's periodic images. Each functional takes the same structure, which r²SCAN+rVV10 in our DFT code relaxed, mostly from a learned potential's proposal. Each element's binding energies are tied to one measured line, so the functionals' agreement on their size shows little, and it's their changes between members that test them. The runs have a frozen core, and on our test molecules r²SCAN's 2p shifts of Al, Si, P and S were on average 6 to 7% larger than all-electron PySCF's, by up to 0.6 eV, and some metals' were off by as large a share or more. A small shift whose initial- and final-state parts nearly cancel can be off by a larger one. A member with unlike atoms of an element gives the sort that its note names. Unless the quantity names an element, that atom can be of another element from one member to the next, as the one that binds comes first. Outside metals each face has its own zero, its vacuum level, so a change of binding energy between faces includes that of their potentials, and spectra wouldn't show it as it stands. Members can differ in their site and coverage, and their own records have the known errors."], "members": [{"member": "bare Cu(111)", "note": "1s of N in Mo(NtBu)2(NMe2)2, bonded to C and Mo, and to Cu of the surface; counted from free Mo(NtBu)2(NMe2)2's N bonded to C and Mo; its sort is unchecked against measurements", "r²SCAN": 0.33, "RPBE": 0.2, "PBEsol": 0.4}, {"member": "bare Ru(0001)", "note": "1s of N in Mo(NtBu)2(NMe2)2, bonded to C and Mo, and to 2 Ru of the surface; counted from free Mo(NtBu)2(NMe2)2's N bonded to C and Mo; its own record has a doubt; its sort is unchecked against measurements", "r²SCAN": 0.02, "RPBE": 0.04, "PBEsol": 0.28}, {"member": "Ru(0001), with a quarter layer of O in hcp hollows (2×2)", "note": "1s of N in Mo(NtBu)2(NMe2)2, bonded to C and Mo, and to 2 Ru of the surface; counted from free Mo(NtBu)2(NMe2)2's N bonded to C and Mo; its sort is unchecked against measurements", "r²SCAN": 0.56, "RPBE": 0.54, "PBEsol": 0.76}, {"member": "bare Mo(110)", "note": "1s of N in Mo(NtBu)2(NMe2)2, bonded to C and Mo, and to Mo of the surface; counted from free Mo(NtBu)2(NMe2)2's N bonded to C and Mo; its sort is unchecked against measurements", "r²SCAN": -0.67, "RPBE": -0.71, "PBEsol": -0.49}, {"member": "β-Si₃N₄(0001) with 6.0 NH₂ and 6.0 NH per nm²", "note": "1s of N in Mo(NtBu)2(NMe2)2 (which has no bond to the surface), bonded to C and Mo; counted from free Mo(NtBu)2(NMe2)2's N bonded to C and Mo; its sort is unchecked against measurements", "r²SCAN": -0.56, "HSE06": -0.58, "PBEsol": -0.59}, {"member": "hydroxylated α-Al₂O₃(0001), with 15.3 bridging OH per nm²", "note": "1s of N in Mo(NtBu)2(NMe2)2 (which has no bond to the surface), bonded to C and Mo; counted from free Mo(NtBu)2(NMe2)2's N bonded to C and Mo; its sort is unchecked against measurements", "r²SCAN": -0.61, "HSE06": -0.64, "PBEsol": -0.66}, {"member": "hydroxylated monoclinic HfO₂(-111), with 2.3 terminal OH and 2.3 bridging OH per nm²", "note": "1s of N in Mo(NtBu)2(NMe2)2, bonded to C and Mo; counted from free Mo(NtBu)2(NMe2)2's N bonded to C and Mo; its sort is unchecked against measurements", "r²SCAN": 0.0, "HSE06": 0.0, "PBEsol": -0.02}, {"member": "α-cristobalite SiO₂(101) with 4.9 single silanols per nm²", "note": "1s of N in Mo(NtBu)2(NMe2)2 (which has no bond to the surface), bonded to C and Mo; counted from free Mo(NtBu)2(NMe2)2's N bonded to C and Mo; its sort is unchecked against measurements", "r²SCAN": 1.0, "HSE06": 1.01, "PBEsol": 0.96}, {"member": "α-cristobalite SiO₂(101) with 2.4 OSiMe₃ and 2.4 OH per nm²", "note": "1s of N in Mo(NtBu)2(NMe2)2 (which has no bond to the surface), bonded to C and Mo; counted from free Mo(NtBu)2(NMe2)2's N bonded to C and Mo; its sort is unchecked against measurements", "r²SCAN": -0.76, "HSE06": -0.79, "PBEsol": -0.8}], "agreement": {"margin": 0.1, "all methods": {"on_each_member's_sign": {"agree": 7, "disagree": 0, "too_close_to_tell": 2}, "on_each_pair's_order": {"agree": 31, "disagree": 0, "too_close_to_tell": 5}}, "PBEsol against r²SCAN": {"on_each_member's_sign": {"agree": 7, "disagree": 0, "too_close_to_tell": 2}, "on_each_pair's_order": {"agree": 31, "disagree": 0, "too_close_to_tell": 5}, "mean_difference": 0.0589, "mean_absolute_difference_as_percent_of_the_mean_size": 19.7, "mean_absolute_difference_in_changes_between_members_as_percent_of_their_mean_size": 19.0}, "HSE06 against r²SCAN": {"on_each_member's_sign": {"agree": 4, "disagree": 0, "too_close_to_tell": 1}, "on_each_pair's_order": {"agree": 9, "disagree": 0, "too_close_to_tell": 1}, "mean_difference": -0.014, "mean_absolute_difference_as_percent_of_the_mean_size": 3.1, "mean_absolute_difference_in_changes_between_members_as_percent_of_their_mean_size": 2.7}, "RPBE against r²SCAN": {"on_each_member's_sign": {"agree": 3, "disagree": 0, "too_close_to_tell": 1}, "on_each_pair's_order": {"agree": 6, "disagree": 0}, "mean_difference": -0.0425, "mean_absolute_difference_as_percent_of_the_mean_size": 13.3, "mean_absolute_difference_in_changes_between_members_as_percent_of_their_mean_size": 11.7}}}, {"quantity": "shift from free Mo(NtBu)2(NMe2)2's C bonded to N and 3 C, in eV", "methods_and_checks": ["Plane-wave PAW DFT in VASP 6.6.1, as the difference of total energies with and without a core hole, corrected on a surface for the hole's periodic images. Each functional takes the same structure, which r²SCAN+rVV10 in our DFT code relaxed, mostly from a learned potential's proposal. Each element's binding energies are tied to one measured line, so the functionals' agreement on their size shows little, and it's their changes between members that test them. The runs have a frozen core, and on our test molecules r²SCAN's 2p shifts of Al, Si, P and S were on average 6 to 7% larger than all-electron PySCF's, by up to 0.6 eV, and some metals' were off by as large a share or more. A small shift whose initial- and final-state parts nearly cancel can be off by a larger one. A member with unlike atoms of an element gives the sort that its note names. Unless the quantity names an element, that atom can be of another element from one member to the next, as the one that binds comes first. Outside metals each face has its own zero, its vacuum level, so a change of binding energy between faces includes that of their potentials, and spectra wouldn't show it as it stands. Members can differ in their site and coverage, and their own records have the known errors."], "members": [{"member": "bare Cu(111)", "note": "1s of C in Mo(NtBu)2(NMe2)2, bonded to N and 3 C; counted from free Mo(NtBu)2(NMe2)2's C bonded to N and 3 C; its sort is unchecked against measurements", "r²SCAN": 0.1, "RPBE": -0.07, "PBEsol": 0.08}, {"member": "bare Ru(0001)", "note": "1s of C in Mo(NtBu)2(NMe2)2, bonded to N and 3 C; the mean of 1 at -0.33 and 1 at 0.07 in r²SCAN; counted from free Mo(NtBu)2(NMe2)2's C bonded to N and 3 C; its own record has a doubt; its sort is unchecked against measurements", "r²SCAN": -0.13, "RPBE": -0.25, "PBEsol": -0.06}, {"member": "Ru(0001), with a quarter layer of O in hcp hollows (2×2)", "note": "1s of C in Mo(NtBu)2(NMe2)2, bonded to 3 C and N; counted from free Mo(NtBu)2(NMe2)2's C bonded to N and 3 C; its sort is unchecked against measurements", "r²SCAN": -0.07, "RPBE": -0.18, "PBEsol": 0.0}, {"member": "bare Mo(110)", "note": "1s of C in Mo(NtBu)2(NMe2)2, bonded to N and 3 C; counted from free Mo(NtBu)2(NMe2)2's C bonded to N and 3 C; its sort is unchecked against measurements", "r²SCAN": -0.3, "RPBE": -0.43, "PBEsol": -0.26}, {"member": "β-Si₃N₄(0001) with 6.0 NH₂ and 6.0 NH per nm²", "note": "1s of C in Mo(NtBu)2(NMe2)2 (which has no bond to the surface), bonded to N and 3 C; counted from free Mo(NtBu)2(NMe2)2's C bonded to N and 3 C; its sort is unchecked against measurements", "r²SCAN": -0.37, "HSE06": -0.37, "PBEsol": -0.4}, {"member": "hydroxylated α-Al₂O₃(0001), with 15.3 bridging OH per nm²", "note": "1s of C in Mo(NtBu)2(NMe2)2 (which has no bond to the surface), bonded to N and 3 C; counted from free Mo(NtBu)2(NMe2)2's C bonded to N and 3 C; its sort is unchecked against measurements", "r²SCAN": -0.63, "HSE06": -0.63, "PBEsol": -0.67}, {"member": "hydroxylated monoclinic HfO₂(-111), with 2.3 terminal OH and 2.3 bridging OH per nm²", "note": "1s of C in Mo(NtBu)2(NMe2)2, bonded to N and 3 C; counted from free Mo(NtBu)2(NMe2)2's C bonded to N and 3 C; its sort is unchecked against measurements", "r²SCAN": -0.05, "HSE06": -0.06, "PBEsol": -0.09}, {"member": "α-cristobalite SiO₂(101) with 4.9 single silanols per nm²", "note": "1s of C in Mo(NtBu)2(NMe2)2 (which has no bond to the surface), bonded to N and 3 C; counted from free Mo(NtBu)2(NMe2)2's C bonded to N and 3 C; its sort is unchecked against measurements", "r²SCAN": 0.54, "HSE06": 0.54, "PBEsol": 0.51}, {"member": "α-cristobalite SiO₂(101) with 2.4 OSiMe₃ and 2.4 OH per nm²", "note": "1s of C in Mo(NtBu)2(NMe2)2 (which has no bond to the surface), bonded to N and 3 C; counted from free Mo(NtBu)2(NMe2)2's C bonded to N and 3 C; its sort is unchecked against measurements", "r²SCAN": -0.69, "HSE06": -0.7, "PBEsol": -0.73}], "agreement": {"margin": 0.1, "all methods": {"on_each_member's_sign": {"agree": 5, "disagree": 0, "too_close_to_tell": 4}, "on_each_pair's_order": {"agree": 30, "disagree": 0, "too_close_to_tell": 6}}, "PBEsol against r²SCAN": {"on_each_member's_sign": {"agree": 5, "disagree": 0, "too_close_to_tell": 4}, "on_each_pair's_order": {"agree": 30, "disagree": 0, "too_close_to_tell": 6}, "mean_difference": -0.00222, "mean_absolute_difference_as_percent_of_the_mean_size": 13.2, "mean_absolute_difference_in_changes_between_members_as_percent_of_their_mean_size": 11.8}, "HSE06 against r²SCAN": {"on_each_member's_sign": {"agree": 4, "disagree": 0, "too_close_to_tell": 1}, "on_each_pair's_order": {"agree": 9, "disagree": 0, "too_close_to_tell": 1}, "mean_difference": -0.004, "mean_absolute_difference_as_percent_of_the_mean_size": 0.9, "mean_absolute_difference_in_changes_between_members_as_percent_of_their_mean_size": 1.0}, "RPBE against r²SCAN": {"on_each_member's_sign": {"agree": 2, "disagree": 0, "too_close_to_tell": 2}, "on_each_pair's_order": {"agree": 5, "disagree": 0, "too_close_to_tell": 1}, "mean_difference": -0.133, "mean_absolute_difference_as_percent_of_the_mean_size": 88.3, "mean_absolute_difference_in_changes_between_members_as_percent_of_their_mean_size": 15.1}}}, {"quantity": "shift from free Mo(NtBu)2(NMe2)2's C bonded to 3 H and C, in eV", "methods_and_checks": ["Plane-wave PAW DFT in VASP 6.6.1, as the difference of total energies with and without a core hole, corrected on a surface for the hole's periodic images. Each functional takes the same structure, which r²SCAN+rVV10 in our DFT code relaxed, mostly from a learned potential's proposal. Each element's binding energies are tied to one measured line, so the functionals' agreement on their size shows little, and it's their changes between members that test them. The runs have a frozen core, and on our test molecules r²SCAN's 2p shifts of Al, Si, P and S were on average 6 to 7% larger than all-electron PySCF's, by up to 0.6 eV, and some metals' were off by as large a share or more. A small shift whose initial- and final-state parts nearly cancel can be off by a larger one. A member with unlike atoms of an element gives the sort that its note names. Unless the quantity names an element, that atom can be of another element from one member to the next, as the one that binds comes first. Outside metals each face has its own zero, its vacuum level, so a change of binding energy between faces includes that of their potentials, and spectra wouldn't show it as it stands. Members can differ in their site and coverage, and their own records have the known errors."], "members": [{"member": "bare Cu(111)", "note": "1s of C in Mo(NtBu)2(NMe2)2, bonded to 3 H and C; counted from free Mo(NtBu)2(NMe2)2's C bonded to 3 H and C; its own record has a doubt; its sort is unchecked against measurements. With a hole in every cell the work function is under 2 eV, so the species probably draws too many electrons.", "r²SCAN": 0.2, "RPBE": 0.04, "PBEsol": 0.2}, {"member": "bare Ru(0001)", "note": "1s of C in Mo(NtBu)2(NMe2)2, bonded to 3 H and C, and to Ru of the surface; counted from free Mo(NtBu)2(NMe2)2's C bonded to 3 H and C; its own record has a doubt; its sort is unchecked against measurements", "r²SCAN": -0.51, "RPBE": -0.65, "PBEsol": -0.44}, {"member": "Ru(0001), with a quarter layer of O in hcp hollows (2×2)", "note": "1s of C in Mo(NtBu)2(NMe2)2, bonded to 3 H and C, and to Ru of the surface; counted from free Mo(NtBu)2(NMe2)2's C bonded to 3 H and C; its sort is unchecked against measurements", "r²SCAN": -0.42, "RPBE": -0.55, "PBEsol": -0.36}, {"member": "bare Mo(110)", "note": "1s of C in Mo(NtBu)2(NMe2)2, bonded to 3 H and C; counted from free Mo(NtBu)2(NMe2)2's C bonded to 3 H and C; its sort is unchecked against measurements", "r²SCAN": -0.56, "RPBE": -0.71, "PBEsol": -0.54}, {"member": "β-Si₃N₄(0001) with 6.0 NH₂ and 6.0 NH per nm²", "note": "1s of C in Mo(NtBu)2(NMe2)2 (which has no bond to the surface), bonded to 3 H and C; counted from free Mo(NtBu)2(NMe2)2's C bonded to 3 H and C; its sort is unchecked against measurements", "r²SCAN": -0.43, "HSE06": -0.43, "PBEsol": -0.46}, {"member": "hydroxylated α-Al₂O₃(0001), with 15.3 bridging OH per nm²", "note": "1s of C in Mo(NtBu)2(NMe2)2 (which has no bond to the surface), bonded to 3 H and C; counted from free Mo(NtBu)2(NMe2)2's C bonded to 3 H and C; its sort is unchecked against measurements", "r²SCAN": -0.75, "HSE06": -0.75, "PBEsol": -0.78}, {"member": "hydroxylated monoclinic HfO₂(-111), with 2.3 terminal OH and 2.3 bridging OH per nm²", "note": "1s of C in Mo(NtBu)2(NMe2)2, bonded to 3 H and C; counted from free Mo(NtBu)2(NMe2)2's C bonded to 3 H and C; its sort is unchecked against measurements", "r²SCAN": -0.09, "HSE06": -0.09, "PBEsol": -0.12}, {"member": "α-cristobalite SiO₂(101) with 4.9 single silanols per nm²", "note": "1s of C in Mo(NtBu)2(NMe2)2 (which has no bond to the surface), bonded to 3 H and C; counted from free Mo(NtBu)2(NMe2)2's C bonded to 3 H and C; its sort is unchecked against measurements", "r²SCAN": 0.59, "HSE06": 0.59, "PBEsol": 0.56}, {"member": "α-cristobalite SiO₂(101) with 2.4 OSiMe₃ and 2.4 OH per nm²", "note": "1s of C in Mo(NtBu)2(NMe2)2 (which has no bond to the surface), bonded to 3 H and C; counted from free Mo(NtBu)2(NMe2)2's C bonded to 3 H and C; its sort is unchecked against measurements", "r²SCAN": -0.6, "HSE06": -0.6, "PBEsol": -0.63}], "agreement": {"margin": 0.1, "all methods": {"on_each_member's_sign": {"agree": 7, "disagree": 0, "too_close_to_tell": 2}, "on_each_pair's_order": {"agree": 29, "disagree": 0, "too_close_to_tell": 7}}, "PBEsol against r²SCAN": {"on_each_member's_sign": {"agree": 8, "disagree": 0, "too_close_to_tell": 1}, "on_each_pair's_order": {"agree": 29, "disagree": 0, "too_close_to_tell": 7}, "mean_difference": 0.0, "mean_absolute_difference_as_percent_of_the_mean_size": 7.2, "mean_absolute_difference_in_changes_between_members_as_percent_of_their_mean_size": 9.1}, "HSE06 against r²SCAN": {"on_each_member's_sign": {"agree": 4, "disagree": 0, "too_close_to_tell": 1}, "on_each_pair's_order": {"agree": 10, "disagree": 0}, "mean_difference": 0.0, "mean_absolute_difference_as_percent_of_the_mean_size": 0.0, "mean_absolute_difference_in_changes_between_members_as_percent_of_their_mean_size": 0.0}, "RPBE against r²SCAN": {"on_each_member's_sign": {"agree": 3, "disagree": 0, "too_close_to_tell": 1}, "on_each_pair's_order": {"agree": 4, "disagree": 0, "too_close_to_tell": 2}, "mean_difference": -0.145, "mean_absolute_difference_as_percent_of_the_mean_size": 34.3, "mean_absolute_difference_in_changes_between_members_as_percent_of_their_mean_size": 4.2}}}, {"quantity": "shift from the substrate's own line, of a surface atom that the species has changed, in eV", "methods_and_checks": ["Plane-wave PAW DFT in VASP 6.6.1, as the difference of total energies with and without a core hole, corrected on a surface for the hole's periodic images. Each functional takes the same structure, which r²SCAN+rVV10 in our DFT code relaxed, mostly from a learned potential's proposal. Each element's binding energies are tied to one measured line, so the functionals' agreement on their size shows little, and it's their changes between members that test them. The runs have a frozen core, and on our test molecules r²SCAN's 2p shifts of Al, Si, P and S were on average 6 to 7% larger than all-electron PySCF's, by up to 0.6 eV, and some metals' were off by as large a share or more. A small shift whose initial- and final-state parts nearly cancel can be off by a larger one. A member with unlike atoms of an element gives the sort that its note names. Unless the quantity names an element, that atom can be of another element from one member to the next, as the one that binds comes first. Outside metals each face has its own zero, its vacuum level, so a change of binding energy between faces includes that of their potentials, and spectra wouldn't show it as it stands. Members can differ in their site and coverage, and their own records have the known errors."], "members": [{"member": "bare Cu(111)", "note": "2p3/2 of surface Cu bonded to 9 Cu, and to N of the species; its sort is unchecked against measurements", "r²SCAN": -0.12, "RPBE": -0.13, "PBEsol": -0.12}, {"member": "bare Ru(0001)", "note": "3d5/2 of surface Ru bonded to 9 Ru, and to N of the species; its own record has a doubt; its sort is unchecked against measurements", "r²SCAN": -0.25, "RPBE": -0.24, "PBEsol": -0.21}, {"member": "Ru(0001), with a quarter layer of O in hcp hollows (2×2)", "note": "3d5/2 of surface Ru bonded to 9 Ru, and to N of the species; its sort is unchecked against measurements", "r²SCAN": -0.31, "RPBE": -0.29, "PBEsol": -0.26}, {"member": "bare Mo(110)", "note": "3d5/2 of surface Mo bonded to 10 Mo, and to N of the species; its sort is unchecked against measurements", "r²SCAN": 0.26, "RPBE": 0.2, "PBEsol": 0.2}, {"member": "hydroxylated monoclinic HfO₂(-111), with 2.3 terminal OH and 2.3 bridging OH per nm²", "note": "4f7/2 of surface Hf bonded to 6 O, and to N of the species; its sort is unchecked against measurements", "r²SCAN": -0.07, "HSE06": -0.06, "PBEsol": -0.07}], "agreement": {"margin": 0.1, "all methods": {"on_each_member's_sign": {"agree": 4, "disagree": 0, "too_close_to_tell": 1}, "on_each_pair's_order": {"agree": 7, "disagree": 0, "too_close_to_tell": 3}}, "PBEsol against r²SCAN": {"on_each_member's_sign": {"agree": 4, "disagree": 0, "too_close_to_tell": 1}, "on_each_pair's_order": {"agree": 7, "disagree": 0, "too_close_to_tell": 3}, "mean_difference": 0.006, "mean_absolute_difference_as_percent_of_the_mean_size": 14.9, "mean_absolute_difference_in_changes_between_members_as_percent_of_their_mean_size": 19.7}, "RPBE against r²SCAN": {"on_each_member's_sign": {"agree": 4, "disagree": 0}, "on_each_pair's_order": {"agree": 5, "disagree": 0, "too_close_to_tell": 1}, "mean_difference": -0.01, "mean_absolute_difference_as_percent_of_the_mean_size": 10.6, "mean_absolute_difference_in_changes_between_members_as_percent_of_their_mean_size": 14.1}}}, {"quantity": "Mo 3d5/2 binding energy from the clean face's vacuum level, in eV", "methods_and_checks": ["Plane-wave PAW DFT in VASP 6.6.1, as the difference of total energies with and without a core hole, corrected on a surface for the hole's periodic images. Each functional takes the same structure, which r²SCAN+rVV10 in our DFT code relaxed, mostly from a learned potential's proposal. Each element's binding energies are tied to one measured line, so the functionals' agreement on their size shows little, and it's their changes between members that test them. The runs have a frozen core, and on our test molecules r²SCAN's 2p shifts of Al, Si, P and S were on average 6 to 7% larger than all-electron PySCF's, by up to 0.6 eV, and some metals' were off by as large a share or more. A small shift whose initial- and final-state parts nearly cancel can be off by a larger one. A member with unlike atoms of an element gives the sort that its note names. Unless the quantity names an element, that atom can be of another element from one member to the next, as the one that binds comes first. Outside metals each face has its own zero, its vacuum level, so a change of binding energy between faces includes that of their potentials, and spectra wouldn't show it as it stands. Members can differ in their site and coverage, and their own records have the known errors."], "members": [{"member": "β-Si₃N₄(0001) with 6.0 NH₂ and 6.0 NH per nm²", "note": "3d5/2 of Mo in Mo(NtBu)2(NMe2)2 (which has no bond to the surface), bonded to 4 N; its sort is unchecked against measurements", "r²SCAN": 234.68, "HSE06": 235.25, "PBEsol": 234.32}, {"member": "hydroxylated α-Al₂O₃(0001), with 15.3 bridging OH per nm²", "note": "3d5/2 of Mo in Mo(NtBu)2(NMe2)2 (which has no bond to the surface), bonded to 4 N; its sort is unchecked against measurements", "r²SCAN": 234.58, "HSE06": 235.16, "PBEsol": 234.21}, {"member": "hydroxylated monoclinic HfO₂(-111), with 2.3 terminal OH and 2.3 bridging OH per nm²", "note": "3d5/2 of Mo in Mo(NtBu)2(NMe2)2, bonded to 4 N, and to 2 O of the surface; its sort is unchecked against measurements", "r²SCAN": 235.37, "HSE06": 235.92, "PBEsol": 235.03}, {"member": "α-cristobalite SiO₂(101) with 4.9 single silanols per nm²", "note": "3d5/2 of Mo in Mo(NtBu)2(NMe2)2 (which has no bond to the surface), bonded to 4 N; its sort is unchecked against measurements", "r²SCAN": 236.04, "HSE06": 236.63, "PBEsol": 235.68}, {"member": "α-cristobalite SiO₂(101) with 2.4 OSiMe₃ and 2.4 OH per nm²", "note": "3d5/2 of Mo in Mo(NtBu)2(NMe2)2 (which has no bond to the surface), bonded to 4 N; its sort is unchecked against measurements", "r²SCAN": 234.55, "HSE06": 235.13, "PBEsol": 234.18}], "agreement": {"margin": 0.1, "all methods": {"on_each_member's_sign": {"agree": 5, "disagree": 0}, "on_each_pair's_order": {"agree": 8, "disagree": 0, "too_close_to_tell": 2}}, "HSE06 against r²SCAN": {"on_each_member's_sign": {"agree": 5, "disagree": 0}, "on_each_pair's_order": {"agree": 8, "disagree": 0, "too_close_to_tell": 2}, "mean_difference": 0.574, "mean_absolute_difference_as_percent_of_the_mean_size": 0.2, "mean_absolute_difference_in_changes_between_members_as_percent_of_their_mean_size": 2.4}, "PBEsol against r²SCAN": {"on_each_member's_sign": {"agree": 5, "disagree": 0}, "on_each_pair's_order": {"agree": 8, "disagree": 0, "too_close_to_tell": 2}, "mean_difference": -0.36, "mean_absolute_difference_as_percent_of_the_mean_size": 0.2, "mean_absolute_difference_in_changes_between_members_as_percent_of_their_mean_size": 1.9}}}, {"quantity": "N 1s binding energy from the clean face's vacuum level, in eV", "methods_and_checks": ["Plane-wave PAW DFT in VASP 6.6.1, as the difference of total energies with and without a core hole, corrected on a surface for the hole's periodic images. Each functional takes the same structure, which r²SCAN+rVV10 in our DFT code relaxed, mostly from a learned potential's proposal. Each element's binding energies are tied to one measured line, so the functionals' agreement on their size shows little, and it's their changes between members that test them. The runs have a frozen core, and on our test molecules r²SCAN's 2p shifts of Al, Si, P and S were on average 6 to 7% larger than all-electron PySCF's, by up to 0.6 eV, and some metals' were off by as large a share or more. A small shift whose initial- and final-state parts nearly cancel can be off by a larger one. A member with unlike atoms of an element gives the sort that its note names. Unless the quantity names an element, that atom can be of another element from one member to the next, as the one that binds comes first. Outside metals each face has its own zero, its vacuum level, so a change of binding energy between faces includes that of their potentials, and spectra wouldn't show it as it stands. Members can differ in their site and coverage, and their own records have the known errors."], "members": [{"member": "β-Si₃N₄(0001) with 6.0 NH₂ and 6.0 NH per nm²", "note": "1s of N in Mo(NtBu)2(NMe2)2 (which has no bond to the surface), bonded to 2 C and Mo; its sort is unchecked against measurements", "r²SCAN": 402.51, "HSE06": 402.56, "PBEsol": 402.67}, {"member": "hydroxylated α-Al₂O₃(0001), with 15.3 bridging OH per nm²", "note": "1s of N in Mo(NtBu)2(NMe2)2 (which has no bond to the surface), bonded to 2 C and Mo; its sort is unchecked against measurements", "r²SCAN": 402.4, "HSE06": 402.44, "PBEsol": 402.55}, {"member": "hydroxylated monoclinic HfO₂(-111), with 2.3 terminal OH and 2.3 bridging OH per nm²", "note": "1s of N in Mo(NtBu)2(NMe2)2, bonded to 2 C and Mo, and to Hf of the surface; its sort is unchecked against measurements", "r²SCAN": 402.79, "HSE06": 402.87, "PBEsol": 402.98}, {"member": "α-cristobalite SiO₂(101) with 4.9 single silanols per nm²", "note": "1s of N in Mo(NtBu)2(NMe2)2 (which has no bond to the surface), bonded to 2 C and Mo; its sort is unchecked against measurements", "r²SCAN": 403.92, "HSE06": 403.98, "PBEsol": 404.08}, {"member": "α-cristobalite SiO₂(101) with 2.4 OSiMe₃ and 2.4 OH per nm²", "note": "1s of N in Mo(NtBu)2(NMe2)2 (which has no bond to the surface), bonded to 2 C and Mo; its sort is unchecked against measurements", "r²SCAN": 402.26, "HSE06": 402.28, "PBEsol": 402.41}], "agreement": {"margin": 0.1, "all methods": {"on_each_member's_sign": {"agree": 5, "disagree": 0}, "on_each_pair's_order": {"agree": 10, "disagree": 0}}, "HSE06 against r²SCAN": {"on_each_member's_sign": {"agree": 5, "disagree": 0}, "on_each_pair's_order": {"agree": 10, "disagree": 0}, "mean_difference": 0.05, "mean_absolute_difference_as_percent_of_the_mean_size": 0.0, "mean_absolute_difference_in_changes_between_members_as_percent_of_their_mean_size": 3.8}, "PBEsol against r²SCAN": {"on_each_member's_sign": {"agree": 5, "disagree": 0}, "on_each_pair's_order": {"agree": 10, "disagree": 0}, "mean_difference": 0.162, "mean_absolute_difference_as_percent_of_the_mean_size": 0.0, "mean_absolute_difference_in_changes_between_members_as_percent_of_their_mean_size": 2.4}}}, {"quantity": "C 1s binding energy from the clean face's vacuum level, in eV", "methods_and_checks": ["Plane-wave PAW DFT in VASP 6.6.1, as the difference of total energies with and without a core hole, corrected on a surface for the hole's periodic images. Each functional takes the same structure, which r²SCAN+rVV10 in our DFT code relaxed, mostly from a learned potential's proposal. Each element's binding energies are tied to one measured line, so the functionals' agreement on their size shows little, and it's their changes between members that test them. The runs have a frozen core, and on our test molecules r²SCAN's 2p shifts of Al, Si, P and S were on average 6 to 7% larger than all-electron PySCF's, by up to 0.6 eV, and some metals' were off by as large a share or more. A small shift whose initial- and final-state parts nearly cancel can be off by a larger one. A member with unlike atoms of an element gives the sort that its note names. Unless the quantity names an element, that atom can be of another element from one member to the next, as the one that binds comes first. Outside metals each face has its own zero, its vacuum level, so a change of binding energy between faces includes that of their potentials, and spectra wouldn't show it as it stands. Members can differ in their site and coverage, and their own records have the known errors."], "members": [{"member": "β-Si₃N₄(0001) with 6.0 NH₂ and 6.0 NH per nm²", "note": "1s of C in Mo(NtBu)2(NMe2)2 (which has no bond to the surface), bonded to 3 H and N; its sort is unchecked against measurements", "r²SCAN": 289.87, "HSE06": 289.9, "PBEsol": 289.81}, {"member": "hydroxylated α-Al₂O₃(0001), with 15.3 bridging OH per nm²", "note": "1s of C in Mo(NtBu)2(NMe2)2 (which has no bond to the surface), bonded to 3 H and N; its sort is unchecked against measurements", "r²SCAN": 289.89, "HSE06": 289.91, "PBEsol": 289.82}, {"member": "hydroxylated monoclinic HfO₂(-111), with 2.3 terminal OH and 2.3 bridging OH per nm²", "note": "1s of C in Mo(NtBu)2(NMe2)2, bonded to 3 H and N; its sort is unchecked against measurements", "r²SCAN": 289.88, "HSE06": 289.9, "PBEsol": 289.84}, {"member": "α-cristobalite SiO₂(101) with 4.9 single silanols per nm²", "note": "1s of C in Mo(NtBu)2(NMe2)2 (which has no bond to the surface), bonded to 3 H and N; its sort is unchecked against measurements", "r²SCAN": 291.24, "HSE06": 291.27, "PBEsol": 291.17}, {"member": "α-cristobalite SiO₂(101) with 2.4 OSiMe₃ and 2.4 OH per nm²", "note": "1s of C in Mo(NtBu)2(NMe2)2 (which has no bond to the surface), bonded to 3 H and N; its sort is unchecked against measurements", "r²SCAN": 289.91, "HSE06": 289.93, "PBEsol": 289.85}], "agreement": {"margin": 0.1, "all methods": {"on_each_member's_sign": {"agree": 5, "disagree": 0}, "on_each_pair's_order": {"agree": 4, "disagree": 0, "too_close_to_tell": 6}}, "HSE06 against r²SCAN": {"on_each_member's_sign": {"agree": 5, "disagree": 0}, "on_each_pair's_order": {"agree": 4, "disagree": 0, "too_close_to_tell": 6}, "mean_difference": 0.024, "mean_absolute_difference_as_percent_of_the_mean_size": 0.0, "mean_absolute_difference_in_changes_between_members_as_percent_of_their_mean_size": 1.1}, "PBEsol against r²SCAN": {"on_each_member's_sign": {"agree": 5, "disagree": 0}, "on_each_pair's_order": {"agree": 4, "disagree": 0, "too_close_to_tell": 6}, "mean_difference": -0.06, "mean_absolute_difference_as_percent_of_the_mean_size": 0.0, "mean_absolute_difference_in_changes_between_members_as_percent_of_their_mean_size": 2.5}}}]}